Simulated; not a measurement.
{"formula": "PdSeO3", "space_group": "P2_1/m", "property": "point defect", "of": {"defect": "F on O's site", "site": ["O", "4f", 0.2966, 0.5395, 0.2901]}, "method": {"name": "HSE06 supercell at one k-point, with the atoms held where r²SCAN+rVV10 left them after a search in PBEsol, and corrected for its size", "program": "VASP 6.6.1, with our DFT code for the band gap and the permittivities, and pydefect 0.10.1 for the correction", "known_error": "Twenty donors' levels were 0.13 eV from measured ones on average, but the eight deeper than 0.1 eV were 0.3 off and the worst 1.2."}, "notes": ["Charges from +1 to −1 were calculated, in a supercell of 60 atoms whose images lie 9.9 Å apart. There, at one mean-value k-point, away from Γ, VASP relaxed 13 defect structures with PBEsol, and then, with r²SCAN+rVV10, the best at each charge that the defect held. A relaxation stops, often at its first step in the second functional, once it is predicted to gain under 4 meV more in the first or 8 meV in the second, and that gain is counted. One that runs out of steps may have up to 50 meV left. The size correction (after Kumagai and Oba) uses a static permittivity of 5.1 to 7.5 by axis. Of two sites it is on the one that is lowest at a charge of +1, by 0.38 eV in PBEsol. Its other charges were started only there, and on another site its levels may differ.", "Only the nearest neighbours are listed, so longer bonds may be left out.", "In such a compound of Pd, HSE06's gap may be too wide as well as too narrow, and the levels' depths err with it.", "The remaining notes are on the crystal's structure and ground state.", "In our tests on compounds of Rh, Ir, Pd, Pt or Au with oxygen or a halogen, the gap in r²SCAN+rVV10 was typically 30 to 50% narrower than HSE06's, which may itself be too wide."], "structure": {"cell": {"a": 3.87, "b": 6.385, "c": 6.112, "beta": 96.4}, "sites": [["Pd", "2a", 0, 0, 0], ["Se", "2e", 0.4376, 0.25, 0.6696], ["O", "2e", 0.2926, 0.25, 0.9411], ["O", "4f", 0.2966, 0.5395, 0.2901]], "relaxed_in": "r²SCAN+rVV10", "starting_structure": "a measured one from the Crystallography Open Database"}, "values": {"host_band_gap_eV": 2.84, "stable_charges": [1, 0, -1], "transition_levels": [{"charges": "+1/0", "above_valence_band_eV": 1.24, "below_conduction_band_eV": 1.6}, {"charges": "0/-1", "above_valence_band_eV": 1.51, "below_conduction_band_eV": 1.34}]}, "ground_state": {"method": "r²SCAN+rVV10", "program": "our DFT code", "energy_above_hull_meV_per_atom": 5, "magnetic_order": "none"}, "notes_on_the_results": {"notes": ["VASP then ran HSE06 on four of the defect's structures and on the perfect cell, with the atoms held. Those are the states that were stable in r²SCAN or might become so, and the hybrid hasn't tested any other charge. The valence-band top is the perfect cell's highest level, moved by r²SCAN's step from its k-point to the true top, and the gap of 2.8 eV is HSE06's by our DFT code.", "As the Fermi level rises through the gap, the defect's charge goes from +1 to 0, then −1. (+1/0) lies 1.24 eV above the valence-band top and 1.60 eV below the conduction-band bottom. (0/−1) lies 1.51 eV above the valence-band top and 1.34 eV below the conduction-band bottom.", "Counting from the valence-band top, the study from r²SCAN+rVV10's energies, in the same gap, has (+1/0) at 1.19 eV; (0/−1) at 1.34 eV.", "At a charge of +1, it has 1 Se at 1.94 Å and 1 Pd at 2.10 Å, where O had 1 Se at 1.69 Å and 1 Pd at 2.02 Å. At a charge of 0, with one unpaired electron and 58% of the atoms' spin on one Se, it has 1 Pd at 1.97 Å, where O had 1 Se at 1.69 Å and 1 Pd at 2.02 Å (of which 1 Se is now 2.45 Å away), and lies 0.3 Å off the site. At a charge of −1, it has 1 Se at 2.04 Å, where O had 1 Se at 1.69 Å and 1 Pd at 2.02 Å (of which 1 Pd is now 2.92 Å away), and lies 1.3 Å off the site, and one Se atom has moved 0.8 Å towards the defect's site."]}, "run_times": {"this_property": ["Our DFT code, r²SCAN single point, 2 runs (10 atoms): 4 s (60 k-points) and 9 s (240 k-points) on 4 vCPUs (Intel Xeon 6975P-C).", "Our DFT code, r²SCAN single point with band energies, 4 runs (10 atoms): from 6 s (60 k-points, bands at 29 k-points) to 31 s (60 k-points, bands at 144 k-points) on 4 vCPUs (Intel Xeon), summing to 61 s.", "Our DFT code, HSE06 single point with band energies (10 atoms, 112 k-points, bands at 3 k-points): 76 s on 16 vCPUs (AMD EPYC).", "Our DFT code, r²SCAN DFPT Γ-point phonons, permittivity and Born charges with their ground state (10 atoms, 108 k-points, further k-points of its own for the field's response): 64 s on 4 vCPUs (AMD EPYC 9R45).", "pydefect, finite-size charge corrections, 17 runs: 2 to 3 s each on 4 vCPUs (Intel Xeon), summing to 37 s.", "Its runs, timed or not, include those on the perfect crystal, and the semilocal search for the defect's structures."]}}